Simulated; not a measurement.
{"formula": "Ag2CoF5", "space_group": "Pbam", "property": "Bader charges", "method": {"name": "r²SCAN+U+rVV10 (U = 2.3 eV on Co), with Bader's analysis of the density", "program": "our DFT code", "known_error": "In our tests on over 100 crystals, our DFT code's and VASP's mean charges of an element differed by 0.01 e in the median, and by about 0.3 e at most, in perchlorates, where our DFT code's match a calculation with all the electrons."}, "notes": ["Sites are numbered by element in the order of the structure's list, and are given only where an element's atoms differ by 0.05 e or more.", "A Bader charge is not an oxidation state: in a salt it's usually smaller, and in an alloy it also counts how the atoms share the space.", "Our own script averages the atoms' charges, and gives any maximum of the density on a bond between two like atoms of a non-metal or metalloid to those atoms.", "Electrons between the atoms, as in an electride, count as an atom's unless the density has a maximum there.", "The remaining notes are on the crystal's structure and ground state.", "r²SCAN+U+rVV10 can choose the wrong magnetic order, or give one to a crystal that really has none."], "caution": "The crystal's structure or ground state is in some doubt; see the notes after the results.", "structure": {"cell": {"a": 6.363, "b": 9.529, "c": 3.18}, "sites": [["Ag", "4g", 0.0279, 0.3287, 0], ["Co", "2b", 0, 0, 0.5], ["F", "2d", 0, 0.5, 0.5], ["F", "4g", 0.1586, 0.0787, 0], ["F", "4h", 0.151, 0.8177, 0.5]], "relaxed_in": "r²SCAN+U+rVV10 (U = 2.3 eV on Co)", "starting_structure": "a calculated one from the Alexandria database"}, "values": {"mean_charges_e": {"Ag": 1.0, "Co": 1.67, "F": -0.73}, "charges_of_unlike_sites_e": {"F1": -0.66, "F2": -0.76, "F3": -0.74}, "mean_basin_volumes_Å3": {"Ag": 15.2, "Co": 8.7, "F": 11.5}}, "ground_state": {"method": "r²SCAN+U+rVV10", "program": "our DFT code", "energy_above_hull_meV_per_atom": 21, "magnetic_order": "ferromagnetic"}, "notes_on_the_results": {"notes": ["The remaining notes are on the crystal's structure and ground state.", "The crystal comes out as a metal with its U, which suits insulators: a U favours moments, and an order of charges or orbitals that would open a gap can be missed."]}, "run_times": {"this_property": ["Our DFT code, r²SCAN+U+rVV10 single point with Bader charges (16 atoms, 480 k-points, spin-polarised): 54 s on 16 vCPUs (AMD EPYC)."]}}